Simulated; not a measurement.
{"material": "I4/m Zr₅Te₄(110) on Fm-3m Ir(100)", "family": "joints between two conductors", "design": {"substrate": "Ir", "film": "Zr5Te4", "fit": 1}, "method": "One abrupt interface between two stoichiometric slabs in vacuum, at 0 K, with the film strained to the substrate. Indices are on the axes of each space group's standard setting. Each crystal was relaxed beforehand in r²SCAN+rVV10 in VASP. The learned potential PET-MAD ranked its faces and endings, and with D3 chose the arrangement, and but for magnetic metals and some other magnets set the film's thinning and inner displacements and each slab's far face, which DFT holds as they are. r²SCAN+rVV10 in our DFT code (PAW, 480 eV, dipole correction) relaxed up to 6 Å on each side of the interface, and the same atoms of each slab alone, for up to three pairs of endings. The values are those of the pair with the highest work of separation less the cost of its two cuts, which is the potential's less what the bare slabs gain in DFT.", "check_against_measurements": {"summary": "The works were compared with published values for 30 pairs. The 6 pairs of solid elements, whose values rest on estimated surface energies, were 0.27 J/m² off (root mean square), but the 24 of a metal on a carbide, nitride or boride, mostly measured as liquid drops and then raised by 28% (the median by which the solid metals' calculated surface energies exceed their liquids' measured surface tensions), were 1.3 J/m² too high on average, and their differences hardly beat predicting none (1.15 against 1.26 J/m²). The work functions of 41 faces, nearly all of elements, were 0.31 eV off, and 0.11 eV too low on average. Works between other compounds, and the distance, are unchecked. About a fifth of the library was added after this comparison: most of its magnets, ordered alloys and semimetals, every crystal of over 24 atoms, and those with Pr, Nd or a noble gas.", "properties": {"work of separation": {"bar": "missed, with an error in a change of 1.18 J/m², against a bar of 0.45 and 1.44 for predicting no change", "least_change_taken_as_resolved": "1.45 J/m²"}, "contact potential": {"bar": "missed, with an error in a change of 0.41 eV, against a bar of 0.30 and 0.82 for predicting no change", "least_change_taken_as_resolved": "0.45 eV"}}}, "warnings": ["Nothing tests how far the two crystals would react in time, or whether this interface could be grown. Other faces, endings or oxygen contents can give very different values."], "substrate": {"formula": "Ir", "space_group": "Fm-3m", "lattice_lengths_A": [3.833, 3.833, 3.833], "face": "(100)", "cells_in_the_ending": 1, "outer_planes_before_relaxing": "Ir, Ir at 1.9 Å", "bare_work_function_eV": 5.69}, "film": {"formula": "Zr5Te4", "space_group": "I4/m", "lattice_lengths_A": [10.804, 10.804, 3.87], "face": "(110)", "cells_in_the_ending": 1, "outer_planes_before_relaxing": "ZrTe, Te at 0.8 Å, Zr at 2.1 Å, Zr at 2.5 Å", "on_the_relaxed_bare_face": "each element's outermost atom lies at a depth of 0.0 Å for Te and 0.3 Å for Zr", "note": "The lattice lengths are the unstrained crystal's, and the bare levels the strained film's.", "bare_work_function_eV": 3.61}, "fit": "2 cells of Zr₅Te₄(110) on 8 of Ir(100), with [001] along [001], in 58.8 Å² and 92 atoms; the film is strained by +0.3% and −1.0% in the plane and +0.7% along its normal", "values": {"work_of_separation_J_per_m2": 2.87, "shortest_distance_across_A": 2.56, "contact_potential_eV": -2.08}, "standard_errors": {}, "definitions": {"work_of_separation_J_per_m2": "The energy to part the interface into two relaxed slabs, with the film still strained.", "shortest_distance_across_A": "The shortest distance between an atom of the substrate and one of the film.", "contact_potential_eV": "The film's work function less the substrate's, on the bare faces that join."}, "search": ["the learned potential PET-MAD, with D3's dispersion, relaxed 32 placings, and has a work of separation of 2.79 J/m² for this one", "Zr₅Te₄ ends, before relaxing and in one cell of its face, in ZrTe, Te at 0.8 Å, Zr at 2.1 Å, Zr at 2.5 Å"], "other_endings": [], "bonding": "shortest distance across 2.56 Å (Zr–Ir, the film's atom first); contacts within 1.17 times their covalent radii and 0.7 Å of both atoms' shortest: Zr–Ir 11.9 per nm² at 2.56–3.13 Å, Te–Ir 8.5 per nm² at 2.60–2.99 Å", "structure": {"cell_A": [[2.71, 2.71, 0.0], [-10.84, 10.84, 0.0], [0.0, 0.0, 40.32]], "symbols": "Ir Ir Ir Ir Ir Ir Ir Ir Ir Ir Ir Ir Ir Ir Ir Ir Ir Ir Ir Ir Ir Ir Ir Ir Ir Ir Ir Ir Ir Ir Ir Ir Ir Ir Ir Ir Ir Ir Ir Ir Ir Ir Ir Ir Ir Ir Ir Ir Ir Ir Ir Ir Ir Ir Ir Ir Te Zr Te Zr Zr Zr Te Zr Te Te Zr Te Zr Zr Zr Te Zr Te Te Zr Te Zr Zr Zr Te Zr Te Te Zr Te Zr Zr Zr Te Zr Te", "substrate_atoms": 56, "positions_from_the_learned_potential_A": [[-5.41, 10.83, 6.94], [-6.77, 9.48, 8.77], [-5.42, 10.84, 10.7], [-6.78, 9.49, 12.63], [-8.14, 8.14, 14.54], [-6.78, 9.49, 16.45], [-8.1, 8.1, 18.25], [-8.12, 10.83, 6.94], [-6.77, 12.19, 8.77], [-8.13, 10.84, 10.7], [-6.78, 12.2, 12.63], [-8.13, 10.84, 14.55], [-9.49, 9.49, 16.47], [-8.06, 10.77, 18.44], [-2.7, 8.12, 6.94], [-4.06, 6.77, 8.77], [-2.71, 8.13, 10.7], [-4.07, 6.78, 12.63], [-5.41, 5.41, 14.53], [-4.11, 6.82, 16.45], [-5.42, 5.42, 18.31], [-5.41, 8.12, 6.94], [-4.06, 9.48, 8.77], [-5.42, 8.13, 10.7], [-4.07, 9.49, 12.63], [-5.43, 8.14, 14.53], [-6.75, 6.75, 16.46], [-5.43, 8.15, 18.36], [0.01, 5.41, 6.94], [-1.35, 4.06, 8.77], [0.0, 5.42, 10.7], [-1.36, 4.07, 12.63], [-2.7, 2.71, 14.54], [-1.34, 4.05, 16.46], [-2.72, 2.73, 18.4], [-2.7, 5.41, 6.94], [-1.35, 6.77, 8.77], [-2.71, 5.42, 10.7], [-1.36, 6.78, 12.63], [-2.71, 5.42, 14.55], [-4.05, 4.05, 16.44], [-2.72, 5.44, 18.22], [-8.12, 13.54, 6.94], [-9.48, 12.19, 8.77], [-8.13, 13.55, 10.7], [1.36, 1.36, 12.63], [-0.01, 0.01, 14.58], [-9.47, 12.19, 16.54], [-10.83, 10.84, 18.37], [0.01, 2.7, 6.94], [1.36, 4.06, 8.77], [0.0, 2.71, 10.7], [-1.36, 1.36, 12.63], [0.01, 2.7, 14.58], [-1.37, 1.37, 16.52], [-0.04, 2.75, 18.37], [-1.08, 3.77, 33.38], [-8.01, 10.7, 33.02], [2.68, 2.72, 32.59], [0.82, 4.58, 31.29], [-2.27, 4.96, 30.77], [-9.44, 12.12, 30.36], [-0.45, 3.16, 29.06], [-0.58, 5.98, 28.33], [-7.57, 12.96, 28.26], [-2.4, 2.41, 25.68], [-9.39, 9.39, 25.61], [1.33, 1.38, 24.97], [-0.53, 3.25, 23.67], [-3.63, 3.63, 23.16], [-10.79, 10.8, 22.77], [-1.79, 1.8, 21.53], [-1.78, 4.49, 20.43], [-9.17, 11.88, 20.63], [-5.14, 10.54, 33.38], [-1.23, 6.63, 33.02], [-4.09, 6.78, 32.59], [-5.95, 8.65, 31.29], [-6.33, 11.73, 30.77], [-2.66, 8.06, 30.36], [-4.52, 9.93, 29.06], [-7.36, 10.05, 28.33], [-3.5, 6.18, 28.26], [-6.47, 9.18, 25.68], [-2.61, 5.33, 25.61], [-5.46, 5.46, 24.92], [-7.33, 7.34, 23.48], [-7.71, 10.43, 23.11], [-4.08, 6.79, 22.73], [-5.92, 8.64, 21.18], [-8.92, 8.93, 20.52], [-4.84, 4.85, 20.74]], "relaxed_positions_A": [[-5.41, 10.83, 6.94], [-6.77, 9.48, 8.77], [-5.42, 10.84, 10.7], [-6.78, 9.49, 12.63], [-8.14, 8.14, 14.54], [-6.78, 9.49, 16.46], [-8.12, 8.12, 18.25], [-8.12, 10.83, 6.94], [-6.77, 12.19, 8.77], [-8.13, 10.84, 10.7], [-6.78, 12.2, 12.63], [-8.13, 10.84, 14.55], [-9.49, 9.49, 16.46], [-8.08, 10.79, 18.45], [-2.7, 8.12, 6.94], [-4.06, 6.77, 8.77], [-2.71, 8.13, 10.7], [-4.07, 6.78, 12.63], [-5.41, 5.41, 14.53], [-4.1, 6.81, 16.45], [-5.42, 5.42, 18.3], [-5.41, 8.12, 6.94], [-4.06, 9.48, 8.77], [-5.42, 8.13, 10.7], [-4.07, 9.49, 12.63], [-5.43, 8.14, 14.53], [-6.75, 6.75, 16.47], [-5.43, 8.14, 18.35], [0.01, 5.41, 6.94], [-1.35, 4.06, 8.77], [0.0, 5.42, 10.7], [-1.36, 4.07, 12.63], [-2.7, 2.71, 14.54], [-1.35, 4.06, 16.45], [-2.72, 2.72, 18.36], [-2.7, 5.41, 6.94], [-1.35, 6.77, 8.77], [-2.71, 5.42, 10.7], [-1.36, 6.78, 12.63], [-2.71, 5.42, 14.55], [-4.06, 4.06, 16.46], [-2.72, 5.43, 18.24], [-8.12, 13.54, 6.94], [-9.48, 12.19, 8.77], [-8.13, 13.55, 10.7], [1.36, 1.36, 12.63], [-0.0, 0.0, 14.57], [-9.48, 12.19, 16.51], [-10.85, 10.85, 18.35], [0.01, 2.7, 6.94], [1.36, 4.06, 8.77], [0.0, 2.71, 10.7], [-1.36, 1.36, 12.63], [0.01, 2.7, 14.56], [-1.36, 1.36, 16.51], [-0.03, 2.74, 18.36], [-1.07, 3.76, 33.44], [-8.0, 10.69, 33.08], [2.69, 2.7, 32.65], [0.83, 4.57, 31.35], [-2.26, 4.95, 30.83], [-9.43, 12.11, 30.42], [-0.45, 3.14, 29.12], [-0.57, 5.97, 28.39], [-7.56, 12.95, 28.32], [-2.39, 2.4, 25.74], [-9.38, 9.38, 25.67], [1.34, 1.37, 25.02], [-0.51, 3.22, 23.72], [-3.61, 3.62, 23.21], [-10.78, 10.78, 22.82], [-1.77, 1.78, 21.6], [-1.71, 4.42, 20.41], [-9.18, 11.9, 20.61], [-5.13, 10.53, 33.44], [-1.23, 6.62, 33.08], [-4.09, 6.77, 32.65], [-5.94, 8.64, 31.35], [-6.33, 11.72, 30.83], [-2.65, 8.04, 30.42], [-4.51, 9.92, 29.12], [-7.35, 10.04, 28.39], [-3.5, 6.17, 28.32], [-6.46, 9.17, 25.74], [-2.61, 5.32, 25.67], [-5.46, 5.46, 24.95], [-7.32, 7.33, 23.5], [-7.71, 10.42, 23.14], [-4.09, 6.8, 22.77], [-5.91, 8.63, 21.19], [-8.91, 8.92, 20.54], [-4.79, 4.79, 20.74]], "largest_force_eV_per_A": 0.028}, "run_times": ["structure search with the learned potential PET-MAD and D3 (92 atoms): 117 s on 16 vCPUs (AMD EPYC).", "r²SCAN+rVV10 relaxation of a slab in our DFT code, 3 runs (36 to 92 atoms): 51 to 256 s each on 16 vCPUs (AMD EPYC).", "r²SCAN+rVV10 single point of a slab in our DFT code, 3 runs (36 to 92 atoms): 32 to 210 s each on 16 vCPUs (AMD EPYC)."]}